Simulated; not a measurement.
{"material": "amorphous Zr₁O₁.₄₅N₀.₃₆ on InGaSb₂", "family": "amorphous insulators on silicon, germanium and other cubic channels", "design": {"channel": "InGaSb2", "host": "Zr", "guest": null, "share": 0.4, "nitrogen": 0.2}, "what": "one periodic stack of amorphous Zr₁O₁.₄₅N₀.₃₆ and InGaSb₂(001), with two interfaces", "formula": "Ga24In24Zr59N24O94Sb40", "method": "A stack is periodic, with two abrupt interfaces on InGaSb₂(001), and has no native oxide, interlayer, hydrogen or fixed charge. Both of the channel's faces end in Ga and In. The insulator has just enough extra anions to take the electrons of the faces' cut bonds. The channel is an unstrained, ordered cell of eight atoms, and not a random alloy. The insulator was melted and quenched between the faces by the learned potential PET-MAD, with every mass set to 25 u, under restraints that keep the channel whole, its back bonds free of anions, the anions apart and the film unpolarised. Then r²SCAN relaxed it for up to about eight steps at one k-point, with the channel's inner planes held, and lined up the two sides by the potentials at their atoms. The insulator's edges are medians over 6 cells of the glass alone, which PET-MAD quenched and r²SCAN relaxed. They are from PBE0 with 1/ε∞ of exact exchange, in one snapshot of PET-MAD's zero-point and 300 K vibrations. The channel's edges are HSE06's at r²SCAN's lattice, with the valence edge raised as spin–orbit coupling raises r²SCAN's. The code is our DFT code, but for the channel's lattice and spin–orbit shift and the glass's ε∞, which are VASP's.", "check_against_measurements": {"summary": "This method failed its check, against internal photoemission from one group on 12 channels and photoemission from seven groups on silicon. Between channels, a change in the insulator's conduction edge over the channel's valence edge was 0.68 eV off (root mean square), where 0.5 was allowed and predicting no change gives 0.70. A change of insulator was 0.69 eV off for electrons, against 0.64, and 0.87 for holes, against 0.92. Without silica, both were about twice as far off as predicting no change. Against internal photoemission, the conduction edges of insulators other than silica lay 0.5 eV too low on silicon, on average, and 0.5 eV too high on germanium. Barriers for holes were 0.7 eV too high on average, and Al₂O₃'s and HfO₂'s on silicon 0.9 to 2.3 eV too high. Nine of the alloy channels weren't compared, SiGe among them. The channel's gap, which the barrier for electrons subtracts, is unchecked, as are the density, the permittivity and the bonds.", "properties": {}}, "caveats": ["The potential feels no long-range field, and it sets where the ions near the interface end up, and so the interface's dipole. Melting eight pairs again in r²SCAN moved their mean barriers by up to 0.7 eV, and the standard errors leave that out.", "A stack has a gap if r²SCAN gives it over 0.3 eV at its one k-point. The others are averaged in, and the mean is unsound if they are the majority.", "By our own rule, a cell is partly crystallised if its cations' strongest Bragg peak is over half a perfect crystal's. Glassy ones have 0.15 to 0.4 of it, and some lie between.", "The hybrid's gaps of these glasses can miss those of real films by about 2 eV either way. Silica's is 9.9 eV against a measured 8.9 (Afanas'ev and Stesmans, 2000)."], "caution": "Some of these results are doubtful; see the notes after them.", "this_stack": {"electron_barrier_ev": 1.715, "hole_barrier_ev": 2.303, "r2scan_gap_at_one_k_point_ev": 0.859}, "mean_of_all_stacks": {"electron_barrier_ev": 2.057, "hole_barrier_ev": 1.962, "percent_with_a_gap": 100.0}, "partly_crystallised": false, "strongest_bragg_peak_of_the_cations": 0.221, "mean_atom_of_the_channel_faces": {"bonds_to_insulator_anions": 2.062, "bonds_to_insulator_cations": 0.062, "bonds_along_the_face": 0.0, "share_with_under_four_bonds": 0.125}, "largest_force_left_ev_angstrom": 0.064, "quench_ps": 13.8, "structure_from_learned_potential": {"lattice_angstrom": [[12.697, 0.0, 0.0], [0.0, 12.697, 0.0], [0.0, 0.0, 32.756]], "sites_fractional": [["Ga", 0.0307, 0.019, 0.4706], ["In", 0.2562, 0.2652, 0.4801], ["Ga", 0.0763, 0.5495, 0.4853], ["In", 0.2825, 0.8015, 0.4976], ["Ga", 0.4635, 0.007, 0.4867], ["In", 0.7403, 0.25, 0.4849], ["Ga", 0.4463, 0.5035, 0.5191], ["In", 0.7482, 0.7468, 0.474], ["Sb", 0.1193, 0.3889, 0.436], ["Sb", 0.3824, 0.1346, 0.4315], ["Sb", 0.129, 0.8636, 0.4357], ["Sb", 0.3875, 0.6301, 0.4505], ["Sb", 0.601, 0.3826, 0.4426], ["Sb", 0.8795, 0.1302, 0.4342], ["Sb", 0.6037, 0.8848, 0.439], ["Sb", 0.9074, 0.6251, 0.4384], ["Ga", 0.9984, 0.2525, 0.3869], ["In", 0.2505, 0.0007, 0.3874], ["Ga", 0.0028, 0.7508, 0.3863], ["In", 0.2628, 0.5139, 0.3905], ["Ga", 0.5096, 0.2573, 0.3879], ["In", 0.7455, 0.998, 0.3883], ["Ga", 0.5, 0.7475, 0.3913], ["In", 0.7503, 0.4946, 0.3929], ["Sb", 0.1164, 0.125, 0.3392], ["Sb", 0.3836, 0.375, 0.3392], ["Sb", 0.1164, 0.625, 0.3392], ["Sb", 0.3836, 0.875, 0.3392], ["Sb", 0.6164, 0.125, 0.3392], ["Sb", 0.8836, 0.375, 0.3392], ["Sb", 0.6164, 0.625, 0.3392], ["Sb", 0.8836, 0.875, 0.3392], ["Ga", 0.0, 0.0, 0.2907], ["In", 0.25, 0.25, 0.2907], ["Ga", 0.0, 0.5, 0.2907], ["In", 0.25, 0.75, 0.2907], ["Ga", 0.5, 0.0, 0.2907], ["In", 0.75, 0.25, 0.2907], ["Ga", 0.5, 0.5, 0.2907], ["In", 0.75, 0.75, 0.2907], ["Sb", 0.1164, 0.375, 0.2423], ["Sb", 0.3836, 0.125, 0.2423], ["Sb", 0.1164, 0.875, 0.2423], ["Sb", 0.3836, 0.625, 0.2423], ["Sb", 0.6164, 0.375, 0.2423], ["Sb", 0.8836, 0.125, 0.2423], ["Sb", 0.6164, 0.875, 0.2423], ["Sb", 0.8836, 0.625, 0.2423], ["Ga", 0.0, 0.25, 0.1938], ["In", 0.25, 0.0, 0.1938], ["Ga", 0.0, 0.75, 0.1938], ["In", 0.25, 0.5, 0.1938], ["Ga", 0.5, 0.25, 0.1938], ["In", 0.75, 0.0, 0.1938], ["Ga", 0.5, 0.75, 0.1938], ["In", 0.75, 0.5, 0.1938], ["Sb", 0.1164, 0.125, 0.1454], ["Sb", 0.3836, 0.375, 0.1454], ["Sb", 0.1164, 0.625, 0.1454], ["Sb", 0.3836, 0.875, 0.1454], ["Sb", 0.6164, 0.125, 0.1454], ["Sb", 0.8836, 0.375, 0.1454], ["Sb", 0.6164, 0.625, 0.1454], ["Sb", 0.8836, 0.875, 0.1454], ["Ga", 0.9911, 0.0037, 0.0979], ["In", 0.2551, 0.247, 0.0975], ["Ga", 0.0007, 0.4987, 0.0965], ["In", 0.2449, 0.7556, 0.0963], ["Ga", 0.5027, 0.0013, 0.0931], ["In", 0.7491, 0.2494, 0.0946], ["Ga", 0.5062, 0.4956, 0.0981], ["In", 0.7481, 0.7567, 0.0919], ["Sb", 0.1228, 0.3759, 0.0478], ["Sb", 0.397, 0.1417, 0.0471], ["Sb", 0.0968, 0.8708, 0.0506], ["Sb", 0.3988, 0.6336, 0.0536], ["Sb", 0.6128, 0.3762, 0.0444], ["Sb", 0.8565, 0.099, 0.0457], ["Sb", 0.6227, 0.8835, 0.0377], ["Sb", 0.8835, 0.6158, 0.0439], ["Ga", 0.0174, 0.2055, 0.0212], ["In", 0.2211, 0.0328, 0.0199], ["Ga", 0.0267, 0.7053, 0.9946], ["In", 0.2999, 0.4801, 0.0088], ["Ga", 0.504, 0.2777, 0.9807], ["In", 0.7656, 0.9546, 0.9665], ["Ga", 0.5129, 0.7343, 0.9949], ["In", 0.7077, 0.5366, 0.9955], ["O", 0.6316, 0.1684, 0.7046], ["O", 0.1325, 0.6154, 0.6212], ["N", 0.2272, 0.4795, 0.7861], ["O", 0.552, 0.0592, 0.6223], ["Zr", 0.5155, 0.7492, 0.7764], ["O", 0.9343, 0.0972, 0.6766], ["O", 0.3962, 0.7858, 0.7383], ["Zr", 0.9886, 0.2547, 0.689], ["O", 0.3694, 0.3802, 0.5216], ["O", 0.7815, 0.8268, 0.6369], ["Zr", 0.6717, 0.3772, 0.8987], ["Zr", 0.4322, 0.001, 0.8191], ["O", 0.3903, 0.3684, 0.9737], ["O", 0.744, 0.0115, 0.6702], ["Zr", 0.0058, 0.6078, 0.5768], ["Zr", 0.3934, 0.4916, 0.6596], ["O", 0.2364, 0.7475, 0.8108], ["O", 0.0202, 0.8241, 0.8414], ["Zr", 0.9113, 0.5395, 0.901], ["N", 0.095, 0.8642, 0.9195], ["O", 0.4461, 0.3998, 0.82], ["Zr", 0.9446, 0.8434, 0.9008], ["Zr", 0.4756, 0.8282, 0.8956], ["N", 0.3314, 0.3757, 0.6195], ["O", 0.8556, 0.6068, 0.5556], ["O", 0.3462, 0.9291, 0.6334], ["Zr", 0.8709, 0.118, 0.7835], ["Zr", 0.8367, 0.4396, 0.6526], ["O", 0.8074, 0.2953, 0.8866], ["O", 0.3111, 0.5603, 0.9511], ["O", 0.1022, 0.8242, 0.7575], ["Zr", 0.1319, 0.2974, 0.9004], ["Zr", 0.4162, 0.0672, 0.6517], ["Zr", 0.8507, 0.1319, 0.8994], ["Zr", 0.7642, 0.1732, 0.6697], ["Zr", 0.7984, 0.7612, 0.5801], ["Zr", 0.8268, 0.2754, 0.5772], ["O", 0.5893, 0.9047, 0.7714], ["N", 0.5322, 0.7862, 0.6281], ["O", 0.6471, 0.8422, 0.8898], ["O", 0.9641, 0.5033, 0.6211], ["Zr", 0.8243, 0.9961, 0.5458], ["O", 0.8231, 0.0974, 0.8419], ["O", 0.0467, 0.8831, 0.6461], ["O", 0.5216, 0.2682, 0.573], ["Zr", 0.5784, 0.1127, 0.9044], ["Zr", 0.1253, 0.3462, 0.7792], ["O", 0.185, 0.0293, 0.7484], ["O", 0.601, 0.0368, 0.845], ["O", 0.3377, 0.5446, 0.8687], ["Zr", 0.3615, 0.2794, 0.5714], ["Zr", 0.3556, 0.4316, 0.9167], ["O", 0.5603, 0.5308, 0.6443], ["O", 0.2218, 0.2382, 0.5435], ["O", 0.21, 0.1602, 0.9164], ["O", 0.7668, 0.5141, 0.9289], ["O", 0.5904, 0.6847, 0.7267], ["O", 0.7162, 0.0814, 0.7705], ["O", 0.5382, 0.6727, 0.8903], ["N", 0.7548, 0.5257, 0.7589], ["O", 0.1161, 0.0178, 0.8624], ["O", 0.4422, 0.142, 0.709], ["Zr", 0.7703, 0.606, 0.816], ["Zr", 0.3745, 0.2492, 0.83], ["Zr", 0.0883, 0.0407, 0.9279], ["O", 0.4806, 0.4788, 0.7184], ["Zr", 0.1806, 0.8539, 0.8583], ["Zr", 0.0609, 0.8995, 0.582], ["O", 0.24, 0.1978, 0.7983], ["O", 0.6612, 0.5082, 0.8496], ["N", 0.3937, 0.1149, 0.8614], ["O", 0.2575, 0.9518, 0.8153], ["O", 0.2365, 0.8298, 0.6963], ["O", 0.2317, 0.7186, 0.8955], ["O", 0.6232, 0.3093, 0.9482], ["Zr", 0.0821, 0.7971, 0.6964], ["O", 0.0126, 0.195, 0.8], ["N", 0.1267, 0.5878, 0.5359], ["Zr", 0.6985, 0.7021, 0.9157], ["N", 0.1474, 0.2637, 0.7229], ["Zr", 0.3441, 0.0662, 0.9206], ["Zr", 0.6418, 0.5528, 0.7063], ["Zr", 0.0928, 0.1417, 0.5458], ["N", 0.2435, 0.9819, 0.9596], ["O", 0.9717, 0.2225, 0.5656], ["O", 0.7438, 0.4321, 0.6014], ["N", 0.6262, 0.3161, 0.7688], ["N", 0.8797, 0.2868, 0.6438], ["O", 0.9841, 0.4016, 0.9004], ["O", 0.6555, 0.7176, 0.8123], ["Zr", 0.0838, 0.5064, 0.6656], ["O", 0.8124, 0.8359, 0.5259], ["N", 0.477, 0.8454, 0.8328], ["O", 0.0008, 0.6314, 0.941], ["O", 0.4473, 0.6041, 0.7962], ["N", 0.7644, 0.1506, 0.539], ["N", 0.364, 0.9353, 0.5176], ["Zr", 0.2868, 0.1481, 0.736], ["O", 0.8996, 0.6781, 0.7803], ["O", 0.9961, 0.9904, 0.5274], ["Zr", 0.1195, 0.0722, 0.8047], ["O", 0.5012, 0.3322, 0.6615], ["O", 0.3851, 0.9985, 0.758], ["Zr", 0.7713, 0.3602, 0.7532], ["O", 0.9805, 1.0, 0.7834], ["Zr", 0.5177, 0.645, 0.6003], ["O", 0.5386, 0.0963, 0.5182], ["O", 0.4592, 0.1679, 0.9451], ["O", 0.2991, 0.3187, 0.8769], ["O", 0.0899, 0.1167, 0.9884], ["O", 0.0061, 0.1885, 0.9065], ["N", 0.1553, 0.0271, 0.582], ["O", 0.1017, 0.3299, 0.8427], ["O", 0.5099, 0.4428, 0.9003], ["N", 0.6944, 0.2252, 0.6154], ["Zr", 0.8925, 0.9442, 0.6618], ["O", 0.3757, 0.3036, 0.7494], ["Zr", 0.9341, 0.3432, 0.8411], ["O", 0.0915, 0.3408, 0.6465], ["O", 0.182, 0.4254, 0.9306], ["O", 0.1185, 0.1299, 0.4854], ["O", 0.7884, 0.3759, 0.5283], ["O", 0.6731, 0.6639, 0.5791], ["O", 0.242, 0.4647, 0.6867], ["N", 0.7165, 0.0862, 0.9317], ["O", 0.5608, 0.4861, 0.5594], ["O", 0.815, 0.8757, 0.8144], ["Zr", 0.4111, 0.8126, 0.6697], ["Zr", 0.6489, 0.1916, 0.8099], ["Zr", 0.6346, 0.9168, 0.635], ["Zr", 0.2631, 0.8682, 0.759], ["O", 0.5013, 0.143, 0.7882], ["Zr", 0.9481, 0.8369, 0.7848], ["O", 0.4953, 0.9781, 0.9178], ["O", 0.8571, 0.2289, 0.728], ["N", 0.5088, 0.943, 0.6859], ["N", 0.9234, 0.991, 0.9213], ["Zr", 0.8974, 0.5806, 0.7285], ["O", 0.0992, 0.5751, 0.8673], ["N", 0.6306, 0.6682, 0.9707], ["O", 0.1671, 0.698, 0.9781], ["O", 0.3174, 0.9011, 0.8933], ["O", 0.9651, 0.7571, 0.586], ["O", 0.9311, 0.8559, 0.7143], ["O", 0.9786, 0.4005, 0.7832], ["Zr", 0.6164, 0.1169, 0.569], ["O", 0.8298, 0.6744, 0.8749], ["Zr", 0.2225, 0.5971, 0.8314], ["O", 0.3985, 0.6205, 0.5539], ["Zr", 0.3019, 0.9683, 0.574], ["Zr", 0.6644, 0.8909, 0.8292], ["O", 0.6835, 0.605, 0.4945], ["O", 0.4122, 0.7863, 0.9565], ["O", 0.3647, 0.1179, 0.5931], ["O", 0.7914, 0.5909, 0.682], ["O", 0.7072, 0.3879, 0.6919], ["Zr", 0.1638, 0.5942, 0.926], ["N", 0.2141, 0.8081, 0.568], ["N", 0.6919, 0.9605, 0.5771], ["N", 0.3651, 0.6386, 0.6359], ["Zr", 0.5573, 0.033, 0.734], ["Zr", 0.2501, 0.8248, 0.9483], ["Zr", 0.2543, 0.6558, 0.5816], ["O", 0.5999, 0.2489, 0.8657], ["O", 0.8085, 0.2717, 0.8049], ["Zr", 0.7183, 0.5239, 0.5416], ["Zr", 0.527, 0.2869, 0.7196], ["N", 0.9542, 0.4419, 0.7019], ["O", 0.0395, 0.6413, 0.6996], ["O", 0.9093, 0.9709, 0.5978], ["Zr", 0.3836, 0.4623, 0.7704], ["O", 0.2765, 0.1529, 0.672], ["Zr", 0.507, 0.5502, 0.8533], ["Zr", 0.596, 0.3606, 0.6129], ["O", 0.8162, 0.8027, 0.9408], ["O", 0.8705, 0.4897, 0.8428], ["Zr", 0.2311, 0.3063, 0.6653]]}, "structure_after_r2scan": {"lattice_angstrom": [[12.697, 0.0, 0.0], [0.0, 12.697, 0.0], [0.0, 0.0, 32.756]], "sites_fractional": [["Ga", 0.0237, 0.0176, 0.47], ["In", 0.2442, 0.251, 0.4783], ["Ga", 0.067, 0.5467, 0.4849], ["In", 0.2756, 0.8, 0.4976], ["Ga", 0.4642, 0.0006, 0.4863], ["In", 0.7354, 0.2469, 0.4852], ["Ga", 0.442, 0.5047, 0.5199], ["In", 0.7454, 0.7431, 0.4742], ["Sb", 0.1169, 0.3871, 0.4359], ["Sb", 0.384, 0.1324, 0.4319], ["Sb", 0.1255, 0.864, 0.4356], ["Sb", 0.3851, 0.6322, 0.4512], ["Sb", 0.597, 0.3792, 0.4422], ["Sb", 0.8772, 0.1324, 0.4337], ["Sb", 0.6023, 0.88, 0.4386], ["Sb", 0.9038, 0.626, 0.4372], ["Ga", 0.9985, 0.2528, 0.3866], ["In", 0.2499, 0.0005, 0.3876], ["Ga", 0.0029, 0.7507, 0.3859], ["In", 0.262, 0.5133, 0.3912], ["Ga", 0.5083, 0.256, 0.3871], ["In", 0.7443, 0.9969, 0.3886], ["Ga", 0.4975, 0.7459, 0.3906], ["In", 0.7477, 0.4915, 0.3932], ["Sb", 0.1164, 0.125, 0.3392], ["Sb", 0.3836, 0.375, 0.3392], ["Sb", 0.1164, 0.625, 0.3392], ["Sb", 0.3836, 0.875, 0.3392], ["Sb", 0.6164, 0.125, 0.3392], ["Sb", 0.8836, 0.375, 0.3392], ["Sb", 0.6164, 0.625, 0.3392], ["Sb", 0.8836, 0.875, 0.3392], ["Ga", 0.0, 0.0, 0.2907], ["In", 0.25, 0.25, 0.2907], ["Ga", 0.0, 0.5, 0.2907], ["In", 0.25, 0.75, 0.2907], ["Ga", 0.5, 0.0, 0.2907], ["In", 0.75, 0.25, 0.2907], ["Ga", 0.5, 0.5, 0.2907], ["In", 0.75, 0.75, 0.2907], ["Sb", 0.1164, 0.375, 0.2423], ["Sb", 0.3836, 0.125, 0.2423], ["Sb", 0.1164, 0.875, 0.2423], ["Sb", 0.3836, 0.625, 0.2423], ["Sb", 0.6164, 0.375, 0.2423], ["Sb", 0.8836, 0.125, 0.2423], ["Sb", 0.6164, 0.875, 0.2423], ["Sb", 0.8836, 0.625, 0.2423], ["Ga", 0.0, 0.25, 0.1938], ["In", 0.25, 0.0, 0.1938], ["Ga", 0.0, 0.75, 0.1938], ["In", 0.25, 0.5, 0.1938], ["Ga", 0.5, 0.25, 0.1938], ["In", 0.75, 0.0, 0.1938], ["Ga", 0.5, 0.75, 0.1938], ["In", 0.75, 0.5, 0.1938], ["Sb", 0.1164, 0.125, 0.1454], ["Sb", 0.3836, 0.375, 0.1454], ["Sb", 0.1164, 0.625, 0.1454], ["Sb", 0.3836, 0.875, 0.1454], ["Sb", 0.6164, 0.125, 0.1454], ["Sb", 0.8836, 0.375, 0.1454], ["Sb", 0.6164, 0.625, 0.1454], ["Sb", 0.8836, 0.875, 0.1454], ["Ga", 0.9906, 0.0026, 0.0974], ["In", 0.2535, 0.2489, 0.0972], ["Ga", 0.0004, 0.498, 0.0965], ["In", 0.2456, 0.7541, 0.0966], ["Ga", 0.504, 0.0004, 0.0934], ["In", 0.7472, 0.2508, 0.0942], ["Ga", 0.506, 0.4963, 0.0979], ["In", 0.7475, 0.7569, 0.0921], ["Sb", 0.1189, 0.375, 0.046], ["Sb", 0.3971, 0.1399, 0.0469], ["Sb", 0.0971, 0.8691, 0.0499], ["Sb", 0.3975, 0.6325, 0.0527], ["Sb", 0.6118, 0.3772, 0.0435], ["Sb", 0.8537, 0.0971, 0.0446], ["Sb", 0.6214, 0.8824, 0.0372], ["Sb", 0.8828, 0.6155, 0.0445], ["Ga", 0.0144, 0.2045, 0.0201], ["In", 0.2202, 0.0326, 0.019], ["Ga", 0.0254, 0.7046, 0.9952], ["In", 0.2972, 0.4768, 0.0096], ["Ga", 0.4979, 0.2712, 0.9824], ["In", 0.7716, 0.9569, 0.9675], ["Ga", 0.5107, 0.7317, 0.9941], ["In", 0.7102, 0.5378, 0.9958], ["O", 0.6261, 0.1643, 0.7046], ["O", 0.1272, 0.612, 0.6203], ["N", 0.2237, 0.4731, 0.788], ["O", 0.5466, 0.0543, 0.622], ["Zr", 0.5124, 0.7471, 0.7776], ["O", 0.9272, 0.0954, 0.6758], ["O", 0.3919, 0.7807, 0.739], ["Zr", 0.982, 0.2512, 0.6883], ["O", 0.3648, 0.3828, 0.5227], ["O", 0.7783, 0.8244, 0.6373], ["Zr", 0.6671, 0.3743, 0.9001], ["Zr", 0.4312, 0.001, 0.819], ["O", 0.3869, 0.3657, 0.9741], ["O", 0.7388, 0.0076, 0.6715], ["Zr", 0.9996, 0.6064, 0.5764], ["Zr", 0.3864, 0.4904, 0.6596], ["O", 0.2322, 0.7427, 0.8115], ["O", 0.0176, 0.8207, 0.8417], ["Zr", 0.9088, 0.5367, 0.9024], ["N", 0.0913, 0.8607, 0.92], ["O", 0.443, 0.3968, 0.8205], ["Zr", 0.9414, 0.8404, 0.9009], ["Zr", 0.4725, 0.8266, 0.8953], ["N", 0.3282, 0.3739, 0.6199], ["O", 0.8496, 0.6056, 0.5554], ["O", 0.3421, 0.9263, 0.6329], ["Zr", 0.868, 0.1155, 0.784], ["Zr", 0.83, 0.4389, 0.6529], ["O", 0.8024, 0.2926, 0.8867], ["O", 0.3084, 0.5571, 0.9521], ["O", 0.0996, 0.8221, 0.758], ["Zr", 0.1264, 0.295, 0.9014], ["Zr", 0.4098, 0.0654, 0.6513], ["Zr", 0.8475, 0.1299, 0.9002], ["Zr", 0.7581, 0.17, 0.6699], ["Zr", 0.792, 0.7619, 0.5797], ["Zr", 0.8222, 0.2754, 0.577], ["O", 0.5866, 0.9033, 0.7721], ["N", 0.5278, 0.7843, 0.6296], ["O", 0.6433, 0.8416, 0.8896], ["O", 0.9572, 0.502, 0.6211], ["Zr", 0.8197, 0.9951, 0.5462], ["O", 0.8218, 0.0958, 0.8426], ["O", 0.0423, 0.8802, 0.6459], ["O", 0.516, 0.2649, 0.5727], ["Zr", 0.5756, 0.1149, 0.9054], ["Zr", 0.1174, 0.3405, 0.78], ["O", 0.1823, 0.0269, 0.7487], ["O", 0.5974, 0.0362, 0.8451], ["O", 0.3342, 0.5414, 0.8693], ["Zr", 0.3554, 0.2803, 0.5703], ["Zr", 0.3522, 0.4289, 0.9176], ["O", 0.5536, 0.5292, 0.6445], ["O", 0.2167, 0.234, 0.5426], ["O", 0.2049, 0.1578, 0.9167], ["O", 0.7639, 0.5072, 0.9298], ["O", 0.5849, 0.682, 0.7269], ["O", 0.7136, 0.0792, 0.7711], ["O", 0.5356, 0.6715, 0.8902], ["N", 0.7513, 0.5263, 0.7588], ["O", 0.1122, 0.0148, 0.8634], ["O", 0.4362, 0.1383, 0.7089], ["Zr", 0.7684, 0.6046, 0.8163], ["Zr", 0.3646, 0.2509, 0.8298], ["Zr", 0.0849, 0.0375, 0.9282], ["O", 0.4747, 0.4759, 0.7186], ["Zr", 0.1775, 0.8495, 0.8587], ["Zr", 0.0564, 0.897, 0.5823], ["O", 0.2318, 0.1963, 0.7978], ["O", 0.6584, 0.5066, 0.8498], ["N", 0.3858, 0.1151, 0.8598], ["O", 0.251, 0.9483, 0.8157], ["O", 0.2341, 0.8307, 0.6969], ["O", 0.228, 0.7144, 0.8961], ["O", 0.6153, 0.2975, 0.9472], ["Zr", 0.0795, 0.7971, 0.6969], ["O", 0.0107, 0.1908, 0.799], ["N", 0.1196, 0.5851, 0.5349], ["Zr", 0.6959, 0.7036, 0.9157], ["N", 0.1424, 0.261, 0.7227], ["Zr", 0.3402, 0.0641, 0.9196], ["Zr", 0.6333, 0.5494, 0.7067], ["Zr", 0.0868, 0.1384, 0.5457], ["N", 0.2412, 0.9792, 0.9591], ["O", 0.9665, 0.2209, 0.5652], ["O", 0.7372, 0.4298, 0.6013], ["N", 0.6251, 0.3155, 0.7681], ["N", 0.874, 0.2853, 0.6438], ["O", 0.9785, 0.3981, 0.9016], ["O", 0.6546, 0.7176, 0.8124], ["Zr", 0.0761, 0.5066, 0.6656], ["O", 0.8058, 0.8349, 0.525], ["N", 0.471, 0.8431, 0.8324], ["O", 0.9985, 0.6258, 0.9433], ["O", 0.446, 0.6011, 0.797], ["N", 0.7593, 0.1479, 0.5393], ["N", 0.3613, 0.9327, 0.5168], ["Zr", 0.2804, 0.1466, 0.7356], ["O", 0.8936, 0.6779, 0.7802], ["O", 0.99, 0.9894, 0.5267], ["Zr", 0.1165, 0.0678, 0.8053], ["O", 0.5, 0.3281, 0.6623], ["O", 0.382, 0.9944, 0.7589], ["Zr", 0.7726, 0.3606, 0.7535], ["O", 0.9773, 0.9969, 0.7839], ["Zr", 0.5124, 0.6449, 0.6011], ["O", 0.5393, 0.0912, 0.5172], ["O", 0.4521, 0.1638, 0.945], ["O", 0.2931, 0.3177, 0.8775], ["O", 0.0859, 0.112, 0.9887], ["O", 0.001, 0.1865, 0.9084], ["N", 0.1513, 0.0236, 0.5809], ["O", 0.0937, 0.3262, 0.8436], ["O", 0.507, 0.4401, 0.9009], ["N", 0.6895, 0.2228, 0.6153], ["Zr", 0.8873, 0.9404, 0.6618], ["O", 0.3712, 0.3008, 0.7507], ["Zr", 0.9274, 0.3415, 0.8423], ["O", 0.0851, 0.3404, 0.6471], ["O", 0.1787, 0.4233, 0.9312], ["O", 0.1153, 0.1264, 0.485], ["O", 0.7838, 0.3743, 0.5278], ["O", 0.6668, 0.6643, 0.5781], ["O", 0.2351, 0.4648, 0.6867], ["N", 0.7128, 0.0833, 0.9317], ["O", 0.5555, 0.4843, 0.5593], ["O", 0.8137, 0.875, 0.8157], ["Zr", 0.406, 0.8118, 0.6713], ["Zr", 0.6458, 0.1914, 0.8097], ["Zr", 0.6297, 0.9142, 0.6358], ["Zr", 0.261, 0.8646, 0.7601], ["O", 0.5004, 0.1408, 0.7867], ["Zr", 0.9458, 0.8345, 0.7854], ["O", 0.4909, 0.9783, 0.9158], ["O", 0.8519, 0.2265, 0.7279], ["N", 0.5025, 0.941, 0.6863], ["N", 0.9196, 0.9888, 0.9217], ["Zr", 0.8875, 0.5864, 0.7267], ["O", 0.0943, 0.5706, 0.8692], ["N", 0.6284, 0.6653, 0.97], ["O", 0.1662, 0.6962, 0.9788], ["O", 0.3128, 0.897, 0.8935], ["O", 0.9592, 0.7566, 0.5845], ["O", 0.9283, 0.8537, 0.7145], ["O", 0.9707, 0.3934, 0.7834], ["Zr", 0.6102, 0.114, 0.5693], ["O", 0.8278, 0.6725, 0.8766], ["Zr", 0.2172, 0.5929, 0.8328], ["O", 0.3941, 0.6221, 0.5534], ["Zr", 0.2991, 0.9662, 0.5734], ["Zr", 0.6634, 0.8914, 0.8291], ["O", 0.6806, 0.601, 0.4938], ["O", 0.4102, 0.7843, 0.9558], ["O", 0.3606, 0.1143, 0.5922], ["O", 0.7808, 0.5903, 0.6808], ["O", 0.704, 0.3865, 0.6925], ["Zr", 0.1609, 0.5909, 0.9273], ["N", 0.209, 0.8054, 0.5666], ["N", 0.6884, 0.9564, 0.5777], ["N", 0.3592, 0.6367, 0.6352], ["Zr", 0.5538, 0.0312, 0.7343], ["Zr", 0.2472, 0.8216, 0.9485], ["Zr", 0.2489, 0.6536, 0.5812], ["O", 0.5976, 0.247, 0.8655], ["O", 0.804, 0.2689, 0.8051], ["Zr", 0.713, 0.5224, 0.542], ["Zr", 0.5221, 0.2834, 0.7207], ["N", 0.9452, 0.4446, 0.7023], ["O", 0.0339, 0.6423, 0.6987], ["O", 0.9059, 0.9686, 0.5979], ["Zr", 0.3797, 0.4603, 0.7712], ["O", 0.271, 0.1527, 0.6713], ["Zr", 0.5045, 0.5475, 0.854], ["Zr", 0.5891, 0.3576, 0.6131], ["O", 0.813, 0.8032, 0.9414], ["O", 0.8689, 0.4892, 0.8435], ["Zr", 0.2245, 0.3068, 0.6664]]}, "definitions": "The barrier for holes is the channel's valence edge less the insulator's, and that for electrons is the insulator's conduction edge less the channel's. By our own rule, the glass's valence edge passes over one filled level for every 20 anions, which in oxides usually puts it 0.2 to 0.7 eV under the highest, and with nitrogen can put it further. Its conduction edge passes over up to as many empty levels that are spread over fewer than ten atoms.", "notes_on_the_results": {"caveats": ["The channel has next to no gap in this calculation, and any that the real one has would lower the barrier for electrons."]}, "run_times": ["r²SCAN and HSE06 on the channel's crystal in our DFT code (8 atoms): 296 s on 16 vCPUs (Intel Xeon).", "melt, quench and vibrations of the glass with PET-MAD, 6 runs (101 atoms): 2,112 to 2,162 s each on 4 vCPUs (AMD EPYC).", "r²SCAN relaxation of the glass in our DFT code, 6 runs (101 atoms): 88 to 740 s each on 16 vCPUs (AMD EPYC).", "levels of the glass in our DFT code, once with HSE06 and twice with dielectric-dependent PBE0, 6 runs (101 atoms): 194 to 850 s each on 16 vCPUs (AMD EPYC, Intel Xeon).", "melt and quench of the insulator on the channel with PET-MAD, 10 runs (265 atoms): 562 to 1,323 s each on 16 vCPUs (AMD EPYC, Intel Xeon).", "r²SCAN relaxation of the stack in our DFT code, 10 runs (265 atoms): 295 to 1,290 s each on 16 vCPUs (AMD EPYC, Intel Xeon)."]}